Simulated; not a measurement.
{"formula": "PtCr2O8", "space_group": "C2/m", "property": "relaxed structure and formation energy", "method": {"name": "r²SCAN+rVV10", "program": "our DFT code", "known_error": "On layered crystals in our tests, it missed measured formation enthalpies by 0.08 eV per atom and volumes by 1.9% on average. Its competing phases and elements may have used any of our builds. Put on one zero, their energies agreed within 0.13 meV per atom in nine of ten, but about one magnetic run in fifty ended in another state."}, "notes": ["The values with spin–orbit coupling rest on a further run, with no atom moved. All the others leave it out. In our tests on six compounds, our DFT code and VASP differed by 0.01 eV per atom on average in the coupling's effect on the formation energy.", "The hull is built from a list of measured and predicted phases of these elements, in the same method. Most of those were relaxed by a learned potential and then loosely by DFT, which in a few left the potential's cell as it was.", "In our tests the cohesive energies of 22 transition metals missed by 0.4 eV per atom on average, and a compound carries its elements' errors in proportion.", "A label such as O1 counts that element's sites, in the structure's order.", "The formation energy is relative to fcc Pt, antiferromagnetic bcc Cr and O₂ molecules.", "Our list of phases has no other structure of this formula, so none was compared."], "caution": "Some of these results are doubtful; see the notes after them.", "values": {"formation_energy_eV_per_atom": -1.393, "energy_above_hull_meV_per_atom": 27, "cohesive_energy_eV_per_atom": 4.7, "band_gap_eV": 0.99, "gap_is_direct": false, "least_direct_gap_eV": 1.37, "density_g_per_cm3": 5.14, "volume_Å3_per_atom": 12.54, "magnetic_order": "none", "formation_energy_with_spin_orbit_eV_per_atom": -1.403, "band_gap_with_spin_orbit_eV": 1.0, "least_direct_gap_with_spin_orbit_eV": 1.36, "dimensions_of_bonding": 2, "is_polar": false, "nearest_neighbours_Å": {"Cr–O": 1.56, "Pt–O": 1.95}, "neighbours": {"Pt": "6 O (2 at 1.95 and 4 at 1.97 Å) [PtO₆ octahedron]", "Cr": "4 O (1 at 1.56, 1 at 1.67 and 2 at 1.69 Å) [CrO₄ tetrahedron]", "O1": "1 Cr at 1.67 Å and 1 Pt at 1.95 Å (Cr–O–Pt 139°)", "O2": "1 Cr at 1.56 Å", "O3": "1 Cr at 1.69 Å and 1 Pt at 1.97 Å (Cr–O–Pt 131°)"}, "shortest_distances_of_other_pairs_Å": {"Pt–Cr": 3.34, "Cr–Cr": 3.76}, "lowest_mixture_of_other_formulas": [{"formula": "CrO2", "space_group": "P4_2/mnm", "share_of_atoms": 0.545, "formation_energy_eV_per_atom": -2.245, "structure_is_from": "the Materials Project"}, {"formula": "PtO2", "space_group": "Pnnm", "share_of_atoms": 0.273, "formation_energy_eV_per_atom": -0.671, "structure_is_from": "the Materials Project"}, {"formula": "O2", "space_group": "C2/m", "share_of_atoms": 0.182, "formation_energy_eV_per_atom": -0.068, "structure_is_from": "the Materials Project"}], "energy_above_that_mixture_meV_per_atom": 27}, "structure": {"cell": {"a": 8.384, "b": 5.516, "c": 5.968, "beta": 88.48}, "sites": [["Pt", "2a", 0, 0, 0], ["Cr", "4i", 0.3583, 0, 0.2491], ["O", "4i", 0.2307, 0, 0.04], ["O", "4i", 0.2732, 0, 0.4844], ["O", "8j", 0.0238, 0.251, 0.7658]], "relaxed_in": "r²SCAN+rVV10", "before_relaxation": {"source": "a calculated one, made by putting other elements into a structure from the Materials Project or the Crystallography Open Database and relaxing it with the learned potential PET-OMat", "space_group": "C2/m", "cell": {"a": 8.679, "b": 5.537, "c": 6.948, "beta": 92.06}, "sites": [["Pt", "2a", 0, 0, 0], ["Cr", "4i", 0.364, 0, 0.226], ["O", "4i", 0.2248, 0, 0.0512], ["O", "4i", 0.2975, 0, 0.434], ["O", "8j", 0.0246, 0.2471, 0.7935]]}}, "notes_on_the_results": {"notes": ["DFT reaches this structure both by itself and after a learned potential has taken the relaxation's first steps. No distortion of lower symmetry was looked for, except any that an order of spins or orbitals brings, so the crystal may be unstable against one.", "Through its 6 O, Pt shares corners with 6 Cr. Through its 4 O, Cr shares corners with 3 Pt.", "The strongest bonds, judged by their lengths, form layers, and the shortest contact between those is O–O at 2.79 Å.", "No lower state came from starting with parallel or opposed spins.", "The band gap is indirect, from the zone-boundary point k = (0.5, 0.5, 0.5) to a point near k = (0.43, 0, 0.17). The least direct gap lies at a point near k = (0, 0.49, 0.5). Here k is in the reciprocal axes of the conventional cell.", "In our tests on compounds of Rh, Ir, Pd, Pt or Au with oxygen or a halogen, so narrow a gap in r²SCAN+rVV10 was typically 45 to 65% narrower than HSE06's, which may itself be too wide."]}, "run_times": {"relaxation_and_ground_state": ["Our DFT code, r²SCAN+rVV10 single point, 4 runs (11 atoms): from 6 s (48 k-points, light settings) to 15 s (64 k-points, spin-polarised) on 4 vCPUs (AMD EPYC), summing to 41 s.", "Our DFT code, r²SCAN+rVV10 single point, 6 runs (spin-polarised, light settings): from 8 s (11 atoms, 120 k-points) to 17 s (22 atoms, 60 k-points) on 16 vCPUs (AMD EPYC), summing to 64 s.", "Our DFT code, r²SCAN+rVV10 relaxation, 3 runs (11 atoms): from 7 s (64 k-points, 3 steps) to 16 s (64 k-points, 11 steps) on 16 vCPUs (AMD EPYC), summing to 32 s.", "Our DFT code, r²SCAN+rVV10 relaxation, 2 runs (11 atoms): 10 s (48 k-points, 3 steps) and 17 s (45 k-points, 9 steps) on 4 vCPUs (AMD EPYC).", "Our DFT code, r²SCAN+rVV10 single point with band energies (11 atoms, 64 k-points, bands at 115 k-points): 4 s on 16 vCPUs (AMD EPYC).", "Our DFT code, r²SCAN+rVV10 single point with band energies (11 atoms, 64 k-points, bands at 27 k-points): 7 s on 4 vCPUs (AMD EPYC).", "Our DFT code, r²SCAN+rVV10+SOC single point with band energies (11 atoms, 48 k-points, bands at 14 k-points): 7 s on 16 vCPUs (AMD EPYC).", "Together these used 34 vCPU-minutes."]}}